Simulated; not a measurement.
{"material": "amorphous Sc₀.₈Si₀.₂O₁.₁₆N₀.₂₉ on GaN", "family": "amorphous insulators on GaN and silicon carbide", "design": {"channel": "GaN", "host": "Sc", "guest": "Si", "share": 0.2, "nitrogen": 0.2}, "what": "one periodic stack of amorphous Sc₀.₈Si₀.₂O₁.₁₆N₀.₂₉ and GaN(0001), with two interfaces", "formula": "Ga120Sc40H18N136O65Si10", "method": "Quenched from the melt with the learned potential PET-MAD, and partly relaxed in r²SCAN with the channel's inner planes held. The barriers use this stack's line-up, HSE06 edges for the channel, and dielectric-dependent PBE0 edges for the vibrating glass. The channel is two mirrored halves, whose backs are capped with hydrogen and face each other across a gap.", "check_against_measurements": {"summary": "Barriers for holes were compared with 18 photoemission values from three groups, mostly of simple oxides on GaN. A change of insulator within one group's values was 0.63 eV off, against 1.03 eV for predicting no change, but among the metal oxides alone it was hardly better than predicting no change. Barriers for electrons failed the same check (1.6 eV off, no better than no change), and oxynitrides, the interface's own dipole and the other properties are unchecked.", "properties": {"barrier for holes": {"bar": "missed, with an error in a change of 0.63 eV, where 0.5 was allowed and predicting no change gives 1.03", "least_change_taken_as_resolved": "0.65 eV"}}, "failed": {"barrier for electrons": "an error in a change of 1.63 eV, against a bar of 0.50 and 1.60 for predicting no change"}}, "known_limit": "Against 12 measured cases on GaN and SiC, ten of this method's conduction edges were within about 0.8 eV, as often high as low. MgO's was about 3 eV too low, and that of an oxide of Al and Ti 1.5 eV too high. So a change in the barrier for electrons between insulators was no better than predicting none.", "caveats": ["By our own rule, a cell is partly crystallised if its cations' strongest Bragg peak is over half a perfect crystal's. Glassy ones have 0.15 to 0.4 of it, and some lie between.", "The hybrid's gaps of these glasses can miss those of real films by about 2 eV either way. Silica's is 9.9 eV against a measured 8.9 (Afanas'ev and Stesmans, 2000), and MgO's barriers on GaN are 2.3 eV for holes and 0.1 for electrons, against a measured 1.2 and 2.8 (Supardan and colleagues, 2019)."], "quench_ps": 13.8, "partly_crystallised": false, "strongest_bragg_peak_of_the_cations": 0.345, "barriers_ev": {"electrons": 1.968, "holes": -0.272}, "r2scan_gap_at_one_k_point_ev": 1.384, "largest_force_left_ev_angstrom": 0.094, "structure_from_learned_potential": {"lattice_angstrom": [[9.567, 5.524, 0.0], [-9.567, 5.524, 0.0], [0.0, 0.0, 47.772]], "sites_fractional": [["Ga", 0.9992, 0.5027, 0.5885], ["Ga", 0.1723, 0.8382, 0.5904], ["Ga", 0.0005, 0.9999, 0.5793], ["Ga", 0.1605, 0.3331, 0.5865], ["Ga", 0.3331, 0.6703, 0.5791], ["Ga", 0.3374, 0.1695, 0.5873], ["Ga", 0.5066, 0.5036, 0.5867], ["Ga", 0.6688, 0.8368, 0.5879], ["Ga", 0.4999, 0.003, 0.5899], ["Ga", 0.6668, 0.3386, 0.5872], ["Ga", 0.8318, 0.6669, 0.5895], ["Ga", 0.8325, 0.169, 0.5874], ["N", 0.1656, 0.6702, 0.5735], ["N", 0.3341, 0.0014, 0.5745], ["N", 0.1685, 0.169, 0.5735], ["N", 0.3333, 0.5002, 0.5744], ["N", 0.4996, 0.8385, 0.5731], ["N", 0.5008, 0.3365, 0.5729], ["N", 0.6702, 0.6713, 0.5735], ["N", 0.8357, 0.0046, 0.573], ["N", 0.6656, 0.1682, 0.5746], ["N", 0.834, 0.5039, 0.5737], ["N", 0.002, 0.8327, 0.5748], ["N", 0.9975, 0.3352, 0.5732], ["Ga", 0.1641, 0.6669, 0.5324], ["Ga", 0.3336, 0.9995, 0.5337], ["Ga", 0.1689, 0.1683, 0.532], ["Ga", 0.3339, 0.4987, 0.5322], ["Ga", 0.5019, 0.8365, 0.5322], ["Ga", 0.5008, 0.3336, 0.5326], ["Ga", 0.668, 0.6674, 0.5332], ["Ga", 0.8319, 0.0008, 0.532], ["Ga", 0.666, 0.1669, 0.5335], ["Ga", 0.8331, 0.5003, 0.5333], ["Ga", 0.0, 0.8303, 0.5328], ["Ga", 0.999, 0.3337, 0.5329], ["N", 0.0, 0.5, 0.5196], ["N", 0.1667, 0.8333, 0.5196], ["N", 0.0, 0.0, 0.5196], ["N", 0.1667, 0.3333, 0.5196], ["N", 0.3333, 0.6667, 0.5196], ["N", 0.3333, 0.1667, 0.5196], ["N", 0.5, 0.5, 0.5196], ["N", 0.6667, 0.8333, 0.5196], ["N", 0.5, 0.0, 0.5196], ["N", 0.6667, 0.3333, 0.5196], ["N", 0.8333, 0.6667, 0.5196], ["N", 0.8333, 0.1667, 0.5196], ["Ga", 0.0, 0.5, 0.4786], ["Ga", 0.1667, 0.8333, 0.4786], ["Ga", 0.0, 0.0, 0.4786], ["Ga", 0.1667, 0.3333, 0.4786], ["Ga", 0.3333, 0.6667, 0.4786], ["Ga", 0.3333, 0.1667, 0.4786], ["Ga", 0.5, 0.5, 0.4786], ["Ga", 0.6667, 0.8333, 0.4786], ["Ga", 0.5, 0.0, 0.4786], ["Ga", 0.6667, 0.3333, 0.4786], ["Ga", 0.8333, 0.6667, 0.4786], ["Ga", 0.8333, 0.1667, 0.4786], ["N", 0.1667, 0.6667, 0.4652], ["N", 0.3333, 1.0, 0.4652], ["N", 0.1667, 0.1667, 0.4652], ["N", 0.3333, 0.5, 0.4652], ["N", 0.5, 0.8333, 0.4652], ["N", 0.5, 0.3333, 0.4652], ["N", 0.6667, 0.6667, 0.4652], ["N", 0.8333, 1.0, 0.4652], ["N", 0.6667, 0.1667, 0.4652], ["N", 0.8333, 0.5, 0.4652], ["N", 0.0, 0.8333, 0.4652], ["N", 1.0, 0.3333, 0.4652], ["Ga", 0.1667, 0.6667, 0.4242], ["Ga", 0.3333, 1.0, 0.4242], ["Ga", 0.1667, 0.1667, 0.4242], ["Ga", 0.3333, 0.5, 0.4242], ["Ga", 0.5, 0.8333, 0.4242], ["Ga", 0.5, 0.3333, 0.4242], ["Ga", 0.6667, 0.6667, 0.4242], ["Ga", 0.8333, 1.0, 0.4242], ["Ga", 0.6667, 0.1667, 0.4242], ["Ga", 0.8333, 0.5, 0.4242], ["Ga", 0.0, 0.8333, 0.4242], ["Ga", 1.0, 0.3333, 0.4242], ["N", 0.0, 0.5, 0.4108], ["N", 0.1667, 0.8333, 0.4108], ["N", 0.0, 0.0, 0.4108], ["N", 0.1667, 0.3333, 0.4108], ["N", 0.3333, 0.6667, 0.4108], ["N", 0.3333, 0.1667, 0.4108], ["N", 0.5, 0.5, 0.4108], ["N", 0.6667, 0.8333, 0.4108], ["N", 0.5, 0.0, 0.4108], ["N", 0.6667, 0.3333, 0.4108], ["N", 0.8333, 0.6667, 0.4108], ["N", 0.8333, 0.1667, 0.4108], ["Ga", 0.0, 0.5, 0.3699], ["Ga", 0.1667, 0.8333, 0.3699], ["Ga", 0.0, 0.0, 0.3699], ["Ga", 0.1667, 0.3333, 0.3699], ["Ga", 0.3333, 0.6667, 0.3699], ["Ga", 0.3333, 0.1667, 0.3699], ["Ga", 0.5, 0.5, 0.3699], ["Ga", 0.6667, 0.8333, 0.3699], ["Ga", 0.5, 0.0, 0.3699], ["Ga", 0.6667, 0.3333, 0.3699], ["Ga", 0.8333, 0.6667, 0.3699], ["Ga", 0.8333, 0.1667, 0.3699], ["N", 0.1667, 0.6667, 0.3565], ["N", 0.3333, 1.0, 0.3565], ["N", 0.1667, 0.1667, 0.3565], ["N", 0.3333, 0.5, 0.3565], ["N", 0.5, 0.8333, 0.3565], ["N", 0.5, 0.3333, 0.3565], ["N", 0.6667, 0.6667, 0.3565], ["N", 0.8333, 1.0, 0.3565], ["N", 0.6667, 0.1667, 0.3565], ["N", 0.8333, 0.5, 0.3565], ["N", 0.0, 0.8333, 0.3565], ["N", 1.0, 0.3333, 0.3565], ["H", 0.3333, 1.0, 0.3351], ["H", 0.1667, 0.1667, 0.3351], ["H", 0.3333, 0.5, 0.3351], ["H", 0.5, 0.8333, 0.3351], ["H", 0.6667, 0.6667, 0.3351], ["H", 0.6667, 0.1667, 0.3351], ["H", 0.8333, 0.5, 0.3351], ["H", 0.0, 0.8333, 0.3351], ["H", 1.0, 0.3333, 0.3351], ["Ga", 0.9976, 0.4993, 0.0051], ["Ga", 0.1678, 0.8366, 0.0004], ["Ga", 0.0009, 0.0069, 0.0006], ["Ga", 0.1701, 0.3366, 0.0016], ["Ga", 0.3325, 0.6678, 0.002], ["Ga", 0.3362, 0.1687, 0.9995], ["Ga", 0.5049, 0.5046, 0.9985], ["Ga", 0.67, 0.8364, 0.9953], ["Ga", 0.4991, 0.0003, 0.9986], ["Ga", 0.6684, 0.3372, 0.0004], ["Ga", 0.8341, 0.6682, 0.999], ["Ga", 0.8353, 0.1675, 0.9999], ["N", 0.1678, 0.6698, 0.015], ["N", 0.3356, 0.0017, 0.0132], ["N", 0.1698, 0.1682, 0.0139], ["N", 0.3386, 0.5049, 0.0137], ["N", 0.5022, 0.8356, 0.0116], ["N", 0.5013, 0.3364, 0.0125], ["N", 0.6698, 0.6717, 0.0123], ["N", 0.8319, 0.0003, 0.0131], ["N", 0.6659, 0.1671, 0.0124], ["N", 0.831, 0.503, 0.0146], ["N", 0.0001, 0.8368, 0.0125], ["N", 0.0003, 0.3322, 0.0142], ["Ga", 0.1678, 0.668, 0.0554], ["Ga", 0.3341, 0.0004, 0.0542], ["Ga", 0.1672, 0.1663, 0.0546], ["Ga", 0.3348, 0.5007, 0.0546], ["Ga", 0.5017, 0.8344, 0.0536], ["Ga", 0.4999, 0.334, 0.0539], ["Ga", 0.6671, 0.6679, 0.0534], ["Ga", 0.8325, 0.9992, 0.054], ["Ga", 0.6664, 0.1665, 0.0539], ["Ga", 0.8319, 0.5007, 0.0552], ["Ga", 0.9996, 0.8335, 0.054], ["Ga", 0.9999, 0.3319, 0.0551], ["N", 0.0, 0.5, 0.0678], ["N", 0.1667, 0.8333, 0.0678], ["N", 0.0, 0.0, 0.0678], ["N", 0.1667, 0.3333, 0.0678], ["N", 0.3333, 0.6667, 0.0678], ["N", 0.3333, 0.1667, 0.0678], ["N", 0.5, 0.5, 0.0678], ["N", 0.6667, 0.8333, 0.0678], ["N", 0.5, 0.0, 0.0678], ["N", 0.6667, 0.3333, 0.0678], ["N", 0.8333, 0.6667, 0.0678], ["N", 0.8333, 0.1667, 0.0678], ["Ga", 0.0, 0.5, 0.1087], ["Ga", 0.1667, 0.8333, 0.1087], ["Ga", 0.0, 0.0, 0.1087], ["Ga", 0.1667, 0.3333, 0.1087], ["Ga", 0.3333, 0.6667, 0.1087], ["Ga", 0.3333, 0.1667, 0.1087], ["Ga", 0.5, 0.5, 0.1087], ["Ga", 0.6667, 0.8333, 0.1087], ["Ga", 0.5, 0.0, 0.1087], ["Ga", 0.6667, 0.3333, 0.1087], ["Ga", 0.8333, 0.6667, 0.1087], ["Ga", 0.8333, 0.1667, 0.1087], ["N", 0.1667, 0.6667, 0.1221], ["N", 0.3333, 1.0, 0.1221], ["N", 0.1667, 0.1667, 0.1221], ["N", 0.3333, 0.5, 0.1221], ["N", 0.5, 0.8333, 0.1221], ["N", 0.5, 0.3333, 0.1221], ["N", 0.6667, 0.6667, 0.1221], ["N", 0.8333, 1.0, 0.1221], ["N", 0.6667, 0.1667, 0.1221], ["N", 0.8333, 0.5, 0.1221], ["N", 0.0, 0.8333, 0.1221], ["N", 1.0, 0.3333, 0.1221], ["Ga", 0.1667, 0.6667, 0.1631], ["Ga", 0.3333, 1.0, 0.1631], ["Ga", 0.1667, 0.1667, 0.1631], ["Ga", 0.3333, 0.5, 0.1631], ["Ga", 0.5, 0.8333, 0.1631], ["Ga", 0.5, 0.3333, 0.1631], ["Ga", 0.6667, 0.6667, 0.1631], ["Ga", 0.8333, 1.0, 0.1631], ["Ga", 0.6667, 0.1667, 0.1631], ["Ga", 0.8333, 0.5, 0.1631], ["Ga", 0.0, 0.8333, 0.1631], ["Ga", 1.0, 0.3333, 0.1631], ["N", 0.0, 0.5, 0.1765], ["N", 0.1667, 0.8333, 0.1765], ["N", 0.0, 0.0, 0.1765], ["N", 0.1667, 0.3333, 0.1765], ["N", 0.3333, 0.6667, 0.1765], ["N", 0.3333, 0.1667, 0.1765], ["N", 0.5, 0.5, 0.1765], ["N", 0.6667, 0.8333, 0.1765], ["N", 0.5, 0.0, 0.1765], ["N", 0.6667, 0.3333, 0.1765], ["N", 0.8333, 0.6667, 0.1765], ["N", 0.8333, 0.1667, 0.1765], ["Ga", 0.0, 0.5, 0.2175], ["Ga", 0.1667, 0.8333, 0.2175], ["Ga", 0.0, 0.0, 0.2175], ["Ga", 0.1667, 0.3333, 0.2175], ["Ga", 0.3333, 0.6667, 0.2175], ["Ga", 0.3333, 0.1667, 0.2175], ["Ga", 0.5, 0.5, 0.2175], ["Ga", 0.6667, 0.8333, 0.2175], ["Ga", 0.5, 0.0, 0.2175], ["Ga", 0.6667, 0.3333, 0.2175], ["Ga", 0.8333, 0.6667, 0.2175], ["Ga", 0.8333, 0.1667, 0.2175], ["N", 0.1667, 0.6667, 0.2309], ["N", 0.3333, 1.0, 0.2309], ["N", 0.1667, 0.1667, 0.2309], ["N", 0.3333, 0.5, 0.2309], ["N", 0.5, 0.8333, 0.2309], ["N", 0.5, 0.3333, 0.2309], ["N", 0.6667, 0.6667, 0.2309], ["N", 0.8333, 1.0, 0.2309], ["N", 0.6667, 0.1667, 0.2309], ["N", 0.8333, 0.5, 0.2309], ["N", 0.0, 0.8333, 0.2309], ["N", 1.0, 0.3333, 0.2309], ["H", 0.3333, 1.0, 0.2522], ["H", 0.1667, 0.1667, 0.2522], ["H", 0.3333, 0.5, 0.2522], ["H", 0.5, 0.8333, 0.2522], ["H", 0.6667, 0.6667, 0.2522], ["H", 0.6667, 0.1667, 0.2522], ["H", 0.8333, 0.5, 0.2522], ["H", 0.0, 0.8333, 0.2522], ["H", 1.0, 0.3333, 0.2522], ["Sc", 0.3116, 0.9847, 0.9364], ["O", 0.1598, 0.654, 0.6727], ["Sc", 0.6764, 0.68, 0.9326], ["O", 0.5166, 0.522, 0.9598], ["Sc", 0.9922, 0.6279, 0.7882], ["O", 0.1988, 0.345, 0.9643], ["O", 0.2058, 0.0063, 0.8013], ["O", 0.8362, 0.6621, 0.6279], ["N", 0.9709, 0.0728, 0.7928], ["O", 0.6195, 0.31, 0.7358], ["O", 0.0048, 0.3201, 0.6743], ["Sc", 0.1289, 0.342, 0.8826], ["O", 0.301, 0.8158, 0.715], ["Sc", 0.1653, 0.3025, 0.7034], ["N", 0.9615, 0.161, 0.8991], ["O", 0.516, 0.5114, 0.6252], ["O", 0.9982, 0.1727, 0.728], ["Si", 0.7343, 0.6006, 0.778], ["Sc", 0.0032, 0.8627, 0.9406], ["O", 0.0049, 0.5244, 0.9669], ["O", 0.1917, 0.5632, 0.8768], ["Sc", 0.0348, 0.5518, 0.847], ["O", 0.4125, 0.9451, 0.8401], ["N", 0.5157, 0.179, 0.805], ["Sc", 0.8396, 0.4949, 0.9378], ["N", 0.7944, 0.1751, 0.7905], ["Sc", 0.3398, 0.8272, 0.7541], ["O", 0.4972, 0.0048, 0.9576], ["O", 0.0289, 0.4738, 0.7988], ["O", 0.9709, 0.3264, 0.8516], ["N", 0.6544, 0.8589, 0.6249], ["O", 0.8297, 0.164, 0.9609], ["O", 0.7591, 0.559, 0.9065], ["N", 0.8705, 0.8503, 0.909], ["O", 0.7281, 0.6664, 0.7485], ["O", 0.3828, 0.0202, 0.7615], ["N", 0.3505, 0.2497, 0.771], ["O", 0.3561, 0.1937, 0.6247], ["O", 0.2216, 0.5212, 0.7177], ["Sc", 0.5005, 0.1842, 0.652], ["O", 0.3294, 0.5082, 0.662], ["N", 0.3795, 0.6353, 0.763], ["O", 0.1714, 0.8316, 0.6283], ["Si", 0.1471, 0.6567, 0.9539], ["Sc", 0.3517, 0.51, 0.9404], ["O", 0.6477, 0.6866, 0.6747], ["N", 0.1014, 0.7408, 0.8751], ["O", 0.4929, 0.372, 0.8725], ["O", 0.3532, 0.3646, 0.8267], ["Sc", 0.1949, 0.192, 0.9397], ["O", 0.3869, 0.4365, 0.7241], ["O", 0.8306, 0.4957, 0.6744], ["O", 0.2933, 0.653, 0.961], ["Sc", 0.335, 0.3361, 0.6478], ["O", 0.6853, 0.8776, 0.7972], ["O", 0.8403, 0.6659, 0.959], ["N", 0.506, 0.8282, 0.6726], ["O", 0.9604, 0.473, 0.7298], ["Sc", 0.0393, 0.0283, 0.8855], ["O", 0.775, 0.4779, 0.781], ["Si", 0.8254, 0.0742, 0.7222], ["Si", 0.383, 0.5819, 0.7294], ["O", 0.761, 0.1747, 0.7271], ["Sc", 0.378, 0.4344, 0.7892], ["Sc", 0.1195, 0.4908, 0.7569], ["Sc", 0.6756, 0.5251, 0.6554], ["Sc", 0.4289, 0.28, 0.7298], ["O", 0.8443, 0.5325, 0.8546], ["O", 0.6331, 0.1976, 0.8585], ["O", 0.3543, 0.0433, 0.679], ["Sc", 0.6792, 0.1743, 0.9423], ["Si", 0.4956, 0.1143, 0.8379], ["N", 0.1638, 0.8152, 0.9602], ["Sc", 0.6786, 0.2601, 0.7749], ["Si", 0.7999, 0.0269, 0.7842], ["O", 0.5012, 0.0214, 0.6285], ["O", 0.4983, 0.669, 0.9162], ["O", 0.8776, 0.7296, 0.7936], ["Si", 0.3541, 0.279, 0.854], ["O", 0.6937, 0.3458, 0.9615], ["O", 0.6684, 0.3494, 0.6261], ["N", 0.1678, 0.0165, 0.9159], ["Sc", 0.9961, 0.9208, 0.8098], ["Sc", 0.0098, 0.6834, 0.6493], ["O", 0.7724, 0.3176, 0.9084], ["N", 0.7762, 0.9735, 0.6926], ["Sc", 0.8289, 0.347, 0.6462], ["Sc", 0.9851, 0.2769, 0.8086], ["Sc", 0.8412, 0.0181, 0.9334], ["O", 0.2174, 0.1454, 0.7233], ["O", 0.7679, 0.968, 0.7502], ["Sc", 0.6787, 0.394, 0.8774], ["O", 0.0056, 0.0259, 0.9608], ["N", 0.0081, 0.5088, 0.627], ["Sc", 0.9947, 0.1686, 0.6507], ["O", 0.0562, 0.8068, 0.6886], ["O", 0.1583, 0.3472, 0.7761], ["Sc", 0.7726, 0.3396, 0.7092], ["O", 0.5874, 0.5734, 0.7916], ["O", 0.0903, 0.6026, 0.9219], ["N", 0.6764, 0.8453, 0.9558], ["O", 0.3313, 0.151, 0.9608], ["Sc", 0.5177, 0.8455, 0.9304], ["O", 0.537, 0.7235, 0.7202], ["O", 0.1355, 0.6936, 0.7576], ["O", 0.5013, 0.352, 0.6719], ["Sc", 0.6129, 0.748, 0.7646], ["Sc", 0.3343, 0.8522, 0.6733], ["Sc", 0.9039, 0.7159, 0.8773], ["Sc", 0.1287, 0.164, 0.7618], ["Sc", 0.5127, 0.6803, 0.6451], ["O", 0.8344, 0.1714, 0.6266], ["Sc", 0.1716, 0.0188, 0.6896], ["O", 0.2636, 0.3611, 0.9129], ["O", 0.3583, 0.1303, 0.8506], ["Si", 0.6299, 0.8105, 0.6915], ["Sc", 0.6544, 0.0059, 0.6503], ["Si", 0.3627, 0.1141, 0.786], ["Si", 0.1939, 0.692, 0.8948], ["Sc", 0.1465, 0.4892, 0.6529], ["O", 0.1923, 0.217, 0.8651], ["O", 0.148, 0.3174, 0.6247], ["O", 0.6726, 0.0299, 0.9123], ["O", 0.3313, 0.8201, 0.9103], ["Sc", 0.2141, 0.8941, 0.844], ["O", 0.6792, 0.2013, 0.6719], ["O", 0.0048, 0.8999, 0.8509], ["N", 0.1578, 0.1798, 0.6709], ["Sc", 0.8011, 0.1855, 0.882], ["O", 0.1088, 0.723, 0.8205], ["Sc", 0.0893, 0.6681, 0.7115]]}, "structure_after_r2scan": {"lattice_angstrom": [[9.567, 5.524, 0.0], [-9.567, 5.524, 0.0], [0.0, 0.0, 47.772]], "sites_fractional": [["Ga", 0.9978, 0.4986, 0.5893], ["Ga", 0.1693, 0.8346, 0.5905], ["Ga", 0.0003, 0.9979, 0.5796], ["Ga", 0.1598, 0.3298, 0.587], ["Ga", 0.3331, 0.6686, 0.5797], ["Ga", 0.3369, 0.1663, 0.5876], ["Ga", 0.5059, 0.5001, 0.5873], ["Ga", 0.6675, 0.8334, 0.5888], ["Ga", 0.499, 0.0002, 0.5899], ["Ga", 0.6662, 0.3351, 0.588], ["Ga", 0.8303, 0.663, 0.5901], ["Ga", 0.8313, 0.1659, 0.588], ["N", 0.1647, 0.6671, 0.5738], ["N", 0.3326, 0.9981, 0.5746], ["N", 0.1688, 0.1669, 0.5736], ["N", 0.3328, 0.4979, 0.5748], ["N", 0.4998, 0.8365, 0.5732], ["N", 0.5008, 0.3336, 0.5732], ["N", 0.6691, 0.6679, 0.5739], ["N", 0.8346, 0.0017, 0.5734], ["N", 0.6653, 0.166, 0.5747], ["N", 0.8329, 0.5006, 0.5741], ["N", 0.9995, 0.8296, 0.5748], ["N", 0.9969, 0.3317, 0.5735], ["Ga", 0.1639, 0.6666, 0.5328], ["Ga", 0.3335, 0.9992, 0.534], ["Ga", 0.169, 0.1683, 0.5323], ["Ga", 0.3338, 0.4983, 0.5326], ["Ga", 0.5019, 0.8364, 0.5325], ["Ga", 0.5011, 0.3335, 0.5331], ["Ga", 0.6679, 0.667, 0.5336], ["Ga", 0.8317, 0.0006, 0.5324], ["Ga", 0.6661, 0.1669, 0.5338], ["Ga", 0.8328, 0.4999, 0.5338], ["Ga", 0.9995, 0.8298, 0.5331], ["Ga", 0.9988, 0.3334, 0.5333], ["N", 0.0, 0.5, 0.5196], ["N", 0.1667, 0.8333, 0.5196], ["N", 0.0, 0.0, 0.5196], ["N", 0.1667, 0.3333, 0.5196], ["N", 0.3333, 0.6667, 0.5196], ["N", 0.3333, 0.1667, 0.5196], ["N", 0.5, 0.5, 0.5196], ["N", 0.6667, 0.8333, 0.5196], ["N", 0.5, 0.0, 0.5196], ["N", 0.6667, 0.3333, 0.5196], ["N", 0.8333, 0.6667, 0.5196], ["N", 0.8333, 0.1667, 0.5196], ["Ga", 0.0, 0.5, 0.4786], ["Ga", 0.1667, 0.8333, 0.4786], ["Ga", 0.0, 0.0, 0.4786], ["Ga", 0.1667, 0.3333, 0.4786], ["Ga", 0.3333, 0.6667, 0.4786], ["Ga", 0.3333, 0.1667, 0.4786], ["Ga", 0.5, 0.5, 0.4786], ["Ga", 0.6667, 0.8333, 0.4786], ["Ga", 0.5, 0.0, 0.4786], ["Ga", 0.6667, 0.3333, 0.4786], ["Ga", 0.8333, 0.6667, 0.4786], ["Ga", 0.8333, 0.1667, 0.4786], ["N", 0.1667, 0.6667, 0.4652], ["N", 0.3333, 1.0, 0.4652], ["N", 0.1667, 0.1667, 0.4652], ["N", 0.3333, 0.5, 0.4652], ["N", 0.5, 0.8333, 0.4652], ["N", 0.5, 0.3333, 0.4652], ["N", 0.6667, 0.6667, 0.4652], ["N", 0.8333, 1.0, 0.4652], ["N", 0.6667, 0.1667, 0.4652], ["N", 0.8333, 0.5, 0.4652], ["N", 0.0, 0.8333, 0.4652], ["N", 1.0, 0.3333, 0.4652], ["Ga", 0.1667, 0.6667, 0.4242], ["Ga", 0.3333, 1.0, 0.4242], ["Ga", 0.1667, 0.1667, 0.4242], ["Ga", 0.3333, 0.5, 0.4242], ["Ga", 0.5, 0.8333, 0.4242], ["Ga", 0.5, 0.3333, 0.4242], ["Ga", 0.6667, 0.6667, 0.4242], ["Ga", 0.8333, 1.0, 0.4242], ["Ga", 0.6667, 0.1667, 0.4242], ["Ga", 0.8333, 0.5, 0.4242], ["Ga", 0.0, 0.8333, 0.4242], ["Ga", 1.0, 0.3333, 0.4242], ["N", 0.0, 0.5, 0.4108], ["N", 0.1667, 0.8333, 0.4108], ["N", 0.0, 0.0, 0.4108], ["N", 0.1667, 0.3333, 0.4108], ["N", 0.3333, 0.6667, 0.4108], ["N", 0.3333, 0.1667, 0.4108], ["N", 0.5, 0.5, 0.4108], ["N", 0.6667, 0.8333, 0.4108], ["N", 0.5, 0.0, 0.4108], ["N", 0.6667, 0.3333, 0.4108], ["N", 0.8333, 0.6667, 0.4108], ["N", 0.8333, 0.1667, 0.4108], ["Ga", 0.0, 0.5, 0.3699], ["Ga", 0.1667, 0.8333, 0.3699], ["Ga", 0.0, 0.0, 0.3699], ["Ga", 0.1667, 0.3333, 0.3699], ["Ga", 0.3333, 0.6667, 0.3699], ["Ga", 0.3333, 0.1667, 0.3699], ["Ga", 0.5, 0.5, 0.3699], ["Ga", 0.6667, 0.8333, 0.3699], ["Ga", 0.5, 0.0, 0.3699], ["Ga", 0.6667, 0.3333, 0.3699], ["Ga", 0.8333, 0.6667, 0.3699], ["Ga", 0.8333, 0.1667, 0.3699], ["N", 0.1667, 0.6667, 0.3565], ["N", 0.3333, 1.0, 0.3565], ["N", 0.1667, 0.1667, 0.3565], ["N", 0.3333, 0.5, 0.3565], ["N", 0.5, 0.8333, 0.3565], ["N", 0.5, 0.3333, 0.3565], ["N", 0.6667, 0.6667, 0.3565], ["N", 0.8333, 1.0, 0.3565], ["N", 0.6667, 0.1667, 0.3565], ["N", 0.8333, 0.5, 0.3565], ["N", 0.0, 0.8333, 0.3565], ["N", 1.0, 0.3333, 0.3565], ["H", 0.3333, 1.0, 0.3351], ["H", 0.1667, 0.1667, 0.3351], ["H", 0.3333, 0.5, 0.3351], ["H", 0.5, 0.8333, 0.3351], ["H", 0.6667, 0.6667, 0.3351], ["H", 0.6667, 0.1667, 0.3351], ["H", 0.8333, 0.5, 0.3351], ["H", 0.0, 0.8333, 0.3351], ["H", 1.0, 0.3333, 0.3351], ["Ga", 0.997, 0.4977, 0.0052], ["Ga", 0.1668, 0.8344, 0.0005], ["Ga", 0.9996, 0.0052, 0.0008], ["Ga", 0.1698, 0.3348, 0.0017], ["Ga", 0.3316, 0.6658, 0.002], ["Ga", 0.3346, 0.1665, 0.9994], ["Ga", 0.5041, 0.5025, 0.9987], ["Ga", 0.6688, 0.8342, 0.9956], ["Ga", 0.498, 0.9986, 0.9985], ["Ga", 0.6676, 0.3349, 0.0003], ["Ga", 0.8328, 0.6656, 0.9992], ["Ga", 0.8344, 0.1657, 0.0], ["N", 0.1674, 0.668, 0.0151], ["N", 0.3347, 1.0, 0.0133], ["N", 0.169, 0.1664, 0.0141], ["N", 0.3382, 0.5037, 0.0139], ["N", 0.5008, 0.8339, 0.0119], ["N", 0.5003, 0.3341, 0.0126], ["N", 0.6691, 0.6695, 0.0125], ["N", 0.8312, 0.999, 0.0134], ["N", 0.6651, 0.1653, 0.0126], ["N", 0.8304, 0.5008, 0.0147], ["N", 0.9992, 0.8351, 0.0126], ["N", 1.0, 0.3308, 0.0143], ["Ga", 0.1678, 0.668, 0.0554], ["Ga", 0.3341, 0.0003, 0.0541], ["Ga", 0.1672, 0.1661, 0.0545], ["Ga", 0.3348, 0.5007, 0.0545], ["Ga", 0.5014, 0.8342, 0.0535], ["Ga", 0.4998, 0.3337, 0.0538], ["Ga", 0.667, 0.6677, 0.0534], ["Ga", 0.8323, 0.999, 0.0539], ["Ga", 0.6662, 0.1662, 0.0538], ["Ga", 0.8317, 0.5005, 0.0551], ["Ga", 0.9994, 0.8333, 0.0539], ["Ga", 0.9998, 0.3317, 0.055], ["N", 0.0, 0.5, 0.0678], ["N", 0.1667, 0.8333, 0.0678], ["N", 0.0, 0.0, 0.0678], ["N", 0.1667, 0.3333, 0.0678], ["N", 0.3333, 0.6667, 0.0678], ["N", 0.3333, 0.1667, 0.0678], ["N", 0.5, 0.5, 0.0678], ["N", 0.6667, 0.8333, 0.0678], ["N", 0.5, 0.0, 0.0678], ["N", 0.6667, 0.3333, 0.0678], ["N", 0.8333, 0.6667, 0.0678], ["N", 0.8333, 0.1667, 0.0678], ["Ga", 0.0, 0.5, 0.1087], ["Ga", 0.1667, 0.8333, 0.1087], ["Ga", 0.0, 0.0, 0.1087], ["Ga", 0.1667, 0.3333, 0.1087], ["Ga", 0.3333, 0.6667, 0.1087], ["Ga", 0.3333, 0.1667, 0.1087], ["Ga", 0.5, 0.5, 0.1087], ["Ga", 0.6667, 0.8333, 0.1087], ["Ga", 0.5, 0.0, 0.1087], ["Ga", 0.6667, 0.3333, 0.1087], ["Ga", 0.8333, 0.6667, 0.1087], ["Ga", 0.8333, 0.1667, 0.1087], ["N", 0.1667, 0.6667, 0.1221], ["N", 0.3333, 1.0, 0.1221], ["N", 0.1667, 0.1667, 0.1221], ["N", 0.3333, 0.5, 0.1221], ["N", 0.5, 0.8333, 0.1221], ["N", 0.5, 0.3333, 0.1221], ["N", 0.6667, 0.6667, 0.1221], ["N", 0.8333, 1.0, 0.1221], ["N", 0.6667, 0.1667, 0.1221], ["N", 0.8333, 0.5, 0.1221], ["N", 0.0, 0.8333, 0.1221], ["N", 1.0, 0.3333, 0.1221], ["Ga", 0.1667, 0.6667, 0.1631], ["Ga", 0.3333, 1.0, 0.1631], ["Ga", 0.1667, 0.1667, 0.1631], ["Ga", 0.3333, 0.5, 0.1631], ["Ga", 0.5, 0.8333, 0.1631], ["Ga", 0.5, 0.3333, 0.1631], ["Ga", 0.6667, 0.6667, 0.1631], ["Ga", 0.8333, 1.0, 0.1631], ["Ga", 0.6667, 0.1667, 0.1631], ["Ga", 0.8333, 0.5, 0.1631], ["Ga", 0.0, 0.8333, 0.1631], ["Ga", 1.0, 0.3333, 0.1631], ["N", 0.0, 0.5, 0.1765], ["N", 0.1667, 0.8333, 0.1765], ["N", 0.0, 0.0, 0.1765], ["N", 0.1667, 0.3333, 0.1765], ["N", 0.3333, 0.6667, 0.1765], ["N", 0.3333, 0.1667, 0.1765], ["N", 0.5, 0.5, 0.1765], ["N", 0.6667, 0.8333, 0.1765], ["N", 0.5, 0.0, 0.1765], ["N", 0.6667, 0.3333, 0.1765], ["N", 0.8333, 0.6667, 0.1765], ["N", 0.8333, 0.1667, 0.1765], ["Ga", 0.0, 0.5, 0.2175], ["Ga", 0.1667, 0.8333, 0.2175], ["Ga", 0.0, 0.0, 0.2175], ["Ga", 0.1667, 0.3333, 0.2175], ["Ga", 0.3333, 0.6667, 0.2175], ["Ga", 0.3333, 0.1667, 0.2175], ["Ga", 0.5, 0.5, 0.2175], ["Ga", 0.6667, 0.8333, 0.2175], ["Ga", 0.5, 0.0, 0.2175], ["Ga", 0.6667, 0.3333, 0.2175], ["Ga", 0.8333, 0.6667, 0.2175], ["Ga", 0.8333, 0.1667, 0.2175], ["N", 0.1667, 0.6667, 0.2309], ["N", 0.3333, 1.0, 0.2309], ["N", 0.1667, 0.1667, 0.2309], ["N", 0.3333, 0.5, 0.2309], ["N", 0.5, 0.8333, 0.2309], ["N", 0.5, 0.3333, 0.2309], ["N", 0.6667, 0.6667, 0.2309], ["N", 0.8333, 1.0, 0.2309], ["N", 0.6667, 0.1667, 0.2309], ["N", 0.8333, 0.5, 0.2309], ["N", 0.0, 0.8333, 0.2309], ["N", 1.0, 0.3333, 0.2309], ["H", 0.3333, 1.0, 0.2522], ["H", 0.1667, 0.1667, 0.2522], ["H", 0.3333, 0.5, 0.2522], ["H", 0.5, 0.8333, 0.2522], ["H", 0.6667, 0.6667, 0.2522], ["H", 0.6667, 0.1667, 0.2522], ["H", 0.8333, 0.5, 0.2522], ["H", 0.0, 0.8333, 0.2522], ["H", 1.0, 0.3333, 0.2522], ["Sc", 0.3075, 0.9795, 0.9363], ["O", 0.1515, 0.6404, 0.6736], ["Sc", 0.6726, 0.6728, 0.9328], ["O", 0.5139, 0.5168, 0.9603], ["Sc", 0.9729, 0.6063, 0.7895], ["O", 0.1982, 0.3411, 0.9647], ["O", 0.1914, 0.9877, 0.8037], ["O", 0.8302, 0.6514, 0.6285], ["N", 0.9535, 0.0518, 0.7945], ["O", 0.5986, 0.289, 0.7368], ["O", 0.9988, 0.3053, 0.6748], ["Sc", 0.1254, 0.3332, 0.883], ["O", 0.285, 0.7942, 0.7175], ["Sc", 0.1467, 0.2819, 0.7047], ["N", 0.9591, 0.1535, 0.9008], ["O", 0.5118, 0.5004, 0.6258], ["O", 0.9796, 0.1584, 0.73], ["Si", 0.7162, 0.5807, 0.7796], ["Sc", 0.9991, 0.8555, 0.9413], ["O", 0.0043, 0.5205, 0.9672], ["O", 0.1869, 0.5548, 0.8778], ["Sc", 0.0274, 0.5383, 0.8477], ["O", 0.4033, 0.9309, 0.8418], ["N", 0.5021, 0.1603, 0.8056], ["Sc", 0.8387, 0.4892, 0.9377], ["N", 0.7794, 0.1563, 0.7928], ["Sc", 0.3181, 0.8026, 0.7568], ["O", 0.4952, 0.001, 0.9581], ["O", 0.0111, 0.4542, 0.8002], ["O", 0.9636, 0.314, 0.8532], ["N", 0.6494, 0.8459, 0.6259], ["O", 0.8268, 0.1584, 0.9614], ["O", 0.7539, 0.55, 0.9071], ["N", 0.8652, 0.8421, 0.9102], ["O", 0.7153, 0.6531, 0.7506], ["O", 0.3606, 0.9967, 0.7633], ["N", 0.3306, 0.2284, 0.7727], ["O", 0.3516, 0.1843, 0.6251], ["O", 0.2029, 0.5016, 0.7186], ["Sc", 0.4913, 0.169, 0.6527], ["O", 0.3242, 0.4976, 0.662], ["N", 0.3604, 0.6154, 0.7644], ["O", 0.1583, 0.8226, 0.6281], ["Si", 0.1453, 0.6535, 0.9539], ["Sc", 0.3488, 0.5046, 0.9404], ["O", 0.6389, 0.6731, 0.6763], ["N", 0.0937, 0.731, 0.8757], ["O", 0.4847, 0.3575, 0.8736], ["O", 0.3394, 0.3516, 0.8285], ["Sc", 0.1894, 0.1862, 0.9396], ["O", 0.3671, 0.4161, 0.7258], ["O", 0.8234, 0.4818, 0.6754], ["O", 0.2913, 0.6495, 0.9613], ["Sc", 0.3302, 0.3246, 0.6489], ["O", 0.6677, 0.8573, 0.7994], ["O", 0.8373, 0.6594, 0.9596], ["N", 0.4962, 0.8131, 0.6734], ["O", 0.9399, 0.4503, 0.7304], ["Sc", 0.0307, 0.0165, 0.8862], ["O", 0.7564, 0.4575, 0.7818], ["Si", 0.8065, 0.0575, 0.7248], ["Si", 0.3641, 0.5625, 0.7308], ["O", 0.7406, 0.1571, 0.7302], ["Sc", 0.358, 0.4149, 0.7904], ["Sc", 0.095, 0.4647, 0.7577], ["Sc", 0.6704, 0.5125, 0.6563], ["Sc", 0.4082, 0.2582, 0.7319], ["O", 0.8376, 0.5198, 0.8553], ["O", 0.6246, 0.1848, 0.8595], ["O", 0.3445, 0.0282, 0.6799], ["Sc", 0.6778, 0.1689, 0.9423], ["Si", 0.4868, 0.1001, 0.8387], ["N", 0.161, 0.8113, 0.9606], ["Sc", 0.6646, 0.2388, 0.7752], ["Si", 0.7821, 0.0067, 0.7864], ["O", 0.5009, 0.0151, 0.6282], ["O", 0.4967, 0.6642, 0.9166], ["O", 0.8572, 0.7058, 0.7964], ["Si", 0.3458, 0.265, 0.8551], ["O", 0.6938, 0.3406, 0.9617], ["O", 0.6649, 0.3391, 0.6268], ["N", 0.1624, 0.0083, 0.9165], ["Sc", 0.9797, 0.8996, 0.8111], ["Sc", 0.0043, 0.6735, 0.65], ["O", 0.7711, 0.3112, 0.9087], ["N", 0.7592, 0.9566, 0.6955], ["Sc", 0.8232, 0.3346, 0.6474], ["Sc", 0.9712, 0.2587, 0.81], ["Sc", 0.8374, 0.0105, 0.9341], ["O", 0.1968, 0.1238, 0.7244], ["O", 0.7493, 0.9506, 0.7525], ["Sc", 0.6721, 0.3823, 0.8779], ["O", 0.0017, 0.02, 0.9614], ["N", 0.0028, 0.4966, 0.6277], ["Sc", 0.9914, 0.1585, 0.6504], ["O", 0.046, 0.7895, 0.6895], ["O", 0.1392, 0.3265, 0.7779], ["Sc", 0.7513, 0.3191, 0.7101], ["O", 0.568, 0.5523, 0.7926], ["O", 0.0854, 0.5988, 0.9223], ["N", 0.6708, 0.8382, 0.9564], ["O", 0.3261, 0.1449, 0.961], ["Sc", 0.5143, 0.8399, 0.9305], ["O", 0.5184, 0.7029, 0.7215], ["O", 0.1141, 0.6681, 0.7586], ["O", 0.496, 0.3394, 0.6722], ["Sc", 0.5956, 0.7296, 0.7663], ["Sc", 0.3255, 0.8359, 0.6771], ["Sc", 0.8955, 0.7034, 0.8773], ["Sc", 0.1094, 0.1437, 0.7631], ["Sc", 0.5081, 0.6677, 0.6461], ["O", 0.8286, 0.1603, 0.6271], ["Sc", 0.1598, 0.0013, 0.6905], ["O", 0.2604, 0.3552, 0.9134], ["O", 0.3502, 0.1174, 0.8513], ["Si", 0.616, 0.7932, 0.6935], ["Sc", 0.6463, 0.9918, 0.6515], ["Si", 0.3465, 0.0946, 0.7876], ["Si", 0.1888, 0.6847, 0.8951], ["Sc", 0.1407, 0.4771, 0.6541], ["O", 0.1856, 0.2031, 0.867], ["O", 0.1444, 0.3072, 0.6251], ["O", 0.6697, 0.0235, 0.9127], ["O", 0.325, 0.8126, 0.911], ["Sc", 0.2052, 0.8815, 0.8439], ["O", 0.671, 0.1872, 0.6728], ["O", 0.9917, 0.8847, 0.8522], ["N", 0.1496, 0.1652, 0.6716], ["Sc", 0.7973, 0.1772, 0.8824], ["O", 0.0957, 0.7067, 0.821], ["Sc", 0.0731, 0.6449, 0.7123]]}, "definitions": "The barrier for holes is the channel's valence edge less the insulator's, and that for electrons is the insulator's conduction edge less the channel's. By our own rule, the glass's valence edge passes over one filled level for every 20 anions, which in oxides usually puts it 0.2 to 0.7 eV under the highest, and with nitrogen can put it further. Its conduction edge passes over up to as many empty levels that are spread over fewer than ten atoms.", "run_times": ["r²SCAN and HSE06 on the channel's crystal (4 atoms): 11 s on 16 vCPUs (Intel Xeon).", "melt, quench and vibrations of the glass with PET-MAD, 6 runs (110 atoms): 986 to 1,568 s each on 4 vCPUs (AMD EPYC, Intel Xeon).", "r²SCAN relaxation of the glass in the DFT code, 6 runs (110 atoms): 119 to 1,119 s each on 16 vCPUs (AMD EPYC, Intel Xeon).", "levels of the glass in the DFT code, once with HSE06 and twice with dielectric-dependent PBE0, 6 runs (110 atoms): 229 to 395 s each on 16 vCPUs (AMD EPYC, Intel Xeon).", "melt and quench of the insulator on the channel with PET-MAD, 10 runs (299 atoms): 839 to 1,743 s each on 16 vCPUs (AMD EPYC, Intel Xeon).", "r²SCAN relaxation of the stack in the DFT code, 10 runs (389 atoms): 345 to 870 s each on 16 vCPUs (AMD EPYC, Intel Xeon)."]}